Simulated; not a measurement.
{"formula": "Ra2PbHfO6", "space_group": "Fm-3m", "property": "relaxed structure and formation energy", "method": {"name": "r²SCAN", "program": "dft", "known_error": "On oxides and halides in our tests, it missed measured formation enthalpies by 0.07 eV per atom and volumes by 1% on average."}, "notes": ["A learned potential took the relaxation's first steps, and DFT finished it. No distortion of lower symmetry was looked for, except any that an order of spins or orbitals brings, so the crystal may be unstable against one.", "The values with spin–orbit coupling rest on a further run, with no atom moved. All the others leave it out. In our tests on four compounds of Pb, formation energies lay 0.12 eV per atom below measured enthalpies on average without the coupling, and 0.03 below with it.", "The hull is built from a list of measured and predicted phases of these elements, in the same method. Most of those were relaxed by a learned potential and then loosely by DFT, which in a few left the potential's cell as it was.", "In our tests the cohesive energies of 22 transition metals missed by 0.4 eV per atom on average, and a compound carries its elements' errors in proportion.", "Without spin–orbit coupling, which lowers free atoms of Tl, Pb, Bi and Po, the cohesive energy is too high.", "The formation energy is relative to bcc Ra, fcc Pb, hcp Hf and O₂ molecules.", "Our list of phases has no other structure of this formula, so none was compared.", "Nearly all the compounds of Ra from which the hull is built are copies of like elements' compounds, so a missing competing phase is likelier than usual.", "Radium has no stable isotope, so this crystal is radioactive.", "The gap in r²SCAN is typically 20 to 30% too narrow, by our tests."], "values": {"formation_energy_eV_per_atom": -2.718, "energy_above_hull_meV_per_atom": 0, "cohesive_energy_eV_per_atom": 5.63, "band_gap_eV": 2.5, "gap_is_direct": true, "least_direct_gap_eV": 2.5, "density_g_per_cm3": 9.96, "volume_Å3_per_atom": 15.57, "magnetic_order": "none", "formation_energy_with_spin_orbit_eV_per_atom": -2.69, "band_gap_with_spin_orbit_eV": 2.51, "least_direct_gap_with_spin_orbit_eV": 2.53, "dimensions_of_bonding": 3, "is_polar": false, "nearest_neighbours_Å": {"Hf–O": 2.09, "Pb–O": 2.18, "Ra–O": 3.02}, "neighbours": {"Ra": "12 O at 3.02 Å [RaO₁₂ cuboctahedron]", "Pb": "6 O at 2.18 Å [PbO₆ octahedron]", "Hf": "6 O at 2.09 Å [HfO₆ octahedron]", "O": "1 Hf at 2.09 Å, 1 Pb at 2.18 Å (Hf–O–Pb 180°) and 4 Ra at 3.02 Å"}, "shortest_distances_of_other_pairs_Å": {"Ra–Pb": 3.7, "Ra–Hf": 3.7}, "lowest_mixture_of_other_formulas": [{"formula": "Ra3PbHf2O9", "space_group": "P-3m1", "share_of_atoms": 0.75, "formation_energy_eV_per_atom": -3.002, "structure_is_by_analogy": true}, {"formula": "RaPbO3", "space_group": "Imma", "share_of_atoms": 0.25, "formation_energy_eV_per_atom": -1.849, "structure_is_by_analogy": true}], "energy_above_that_mixture_meV_per_atom": -4}, "structure": {"cell": {"a": 8.54}, "sites": [["Ra", "8c", 0.25, 0.25, 0.25], ["Pb", "4a", 0, 0, 0], ["Hf", "4b", 0.5, 0.5, 0.5], ["O", "24e", 0.2558, 0, 0]], "relaxed_in": "r²SCAN", "before_relaxation": {"source": "a guess, made by putting other elements into another crystal's structure, with its cell estimated from like compounds, by learned potentials and a fit to DFT's volumes", "space_group": "Fm-3m", "cell": {"a": 8.628}, "sites": [["Ra", "8c", 0.25, 0.25, 0.25], ["Pb", "4a", 0, 0, 0], ["Hf", "4b", 0.5, 0.5, 0.5], ["O", "24e", 0.2575, 0, 0]]}}, "notes_on_the_results": {"notes": ["Through its 12 O, Ra shares faces with 6 Ra, 4 Pb and 4 Hf, and corners with 12 Ra. Through its 6 O, Pb shares faces with 8 Ra, and corners with 6 Hf. Through its 6 O, Hf shares faces with 8 Ra, and corners with 6 Pb.", "The relaxed crystal is itself among the listed phases, one built by analogy with a form of Ba₂PbHfO₆.", "No moments survive from a start with parallel spins.", "The band gap is direct, at Γ."]}, "run_times": {"relaxation_and_ground_state": ["The learned potential PET-MAD, first guess at the structure, which DFT may not use (10 atoms): 13 s on 4 vCPUs (AMD EPYC).", "r²SCAN single point, 3 runs (10 atoms): from 5 s (4×4×4 k-mesh) to 19 s (4×4×4 k-mesh, spin-polarised) on 4 vCPUs (Intel Xeon), summing to 32 s.", "r²SCAN relaxation (10 atoms, 4×4×4 k-mesh, 5 steps): 12 s on 4 vCPUs (AMD EPYC).", "r²SCAN single point with band energies, 2 runs (10 atoms, 4×4×4 k-mesh): 7 s (bands at 32 k-points) and 9 s (bands at 27 k-points) on 4 vCPUs.", "r²SCAN+SOC single point with band energies (10 atoms, 4×4×4 k-mesh, bands at 8 k-points): 27 s on 4 vCPUs (AMD EPYC).", "Together these used 6.7 vCPU-minutes."]}}